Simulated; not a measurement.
{"formula": "Sr4Rh7P6", "space_group": "Im-3m", "property": "magnetic moments under pressure", "method": {"name": "r²SCAN, from cells of slightly less and more volume with the shape and atoms relaxed, at 0 K", "program": "dft", "known_error": "In our tests of r²SCAN on three strongly magnetic metals, the net moment's fall with pressure was within 12% of the measured one in two of them, but three times too small in YFe₂, and in 29 crystals whose d ln m/d ln V was 1 or more, another meta-GGA found no magnetic order in half, and typically differed by a factor of two in the rest."}, "notes": ["The remaining notes are on the crystal's structure and ground state.", "r²SCAN can give a metal moments that are too large, or that the real one lacks, and can choose the wrong order."], "caution": "The crystal's structure or ground state is in some doubt; see the notes after the results.", "values": {"log_moment_slope_with_log_volume": 1.48, "hydrostatic_bulk_modulus_GPa": 95.1}, "structure": {"cell": {"a": 8.451}, "sites": [["Sr", "8c", 0.25, 0.25, 0.25], ["Rh", "2a", 0, 0, 0], ["Rh", "12d", 0.25, 0, 0.5], ["P", "12e", 0.3489, 0, 0]], "relaxed_in": "r²SCAN", "starting_structure": "a guess, made by putting other elements into a known structure and scaling its cell"}, "ground_state": {"method": "r²SCAN", "program": "dft", "energy_above_hull_meV_per_atom": 238, "magnetic_order": "antiferromagnetic"}, "notes_on_the_results": {"notes": ["With 2% less and more volume (steps of 0.02 in ln V), and the shape and atoms relaxed, in the same magnetic order, the pressure changes by +1.99 and −1.81 GPa, which is a bulk modulus of 95.1 GPa.", "The integral of the spin density's size, which is 0.11 μB per atom, changes by −3.37% when squeezed and by +2.57% when stretched, so d ln m/d ln V is 1.48.", "The remaining notes are on the crystal's structure and ground state.", "A non-collinear magnetic order, of which none was calculated, is likely to be lower.", "The ground state leaves out spin–orbit coupling, which is strong on Rh, and can change or remove the moments, and with them the order and any gap."]}, "run_times": {"this_property": ["r²SCAN relaxation in a fixed cell, 6 runs (34 atoms, 144 k-points, spin-polarised): from 91 s (2 steps) to 4.7 min (4 steps) on 16 vCPUs, summing to 15 min."]}}